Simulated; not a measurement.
{"formula": "MoPt12Al3", "space_group": "P4/mmm", "property": "magnetic ground state among collinear orders", "method": {"name": "r²SCAN", "program": "dft", "known_error": "On metals with no moment on V to Ni or in an f shell in our tests, it told rightly whether a magnet has a net moment or is an antiferromagnet in 4 of 7, gave moments to 7 of 18 that have no magnetic order, and made weak magnets' moments several times too large. Its competing phases and elements may have used any of our builds. Put on one zero, their energies agreed within 0.13 meV per atom in nine of ten, but about one magnetic run in fifty ended in another state."}, "notes": ["The moments are spins alone, and a site's is that within a sphere whose radius is about 0.4 of its atom's shortest bond.", "The values with spin–orbit coupling rest on a further run, with no atom moved and the spins started along c. All the others leave it out.", "The polarisation is averaged over about 0.1 eV.", "r²SCAN can give a metal moments that are too large, or that the real one lacks, and can choose the wrong order."], "caution": "Some of these results are doubtful; see the notes after them.", "structure": {"cell": {"a": 3.906, "c": 15.617}, "sites": [["Mo", "1a", 0, 0, 0], ["Pt", "1c", 0.5, 0.5, 0], ["Pt", "1d", 0.5, 0.5, 0.5], ["Pt", "2h", 0.5, 0.5, 0.2499], ["Pt", "4i", 0, 0.5, 0.1244], ["Pt", "4i", 0, 0.5, 0.3759], ["Al", "1b", 0, 0, 0.5], ["Al", "2g", 0, 0, 0.2587]], "relaxed_in": "r²SCAN", "starting_structure": "a calculated one from the Alexandria database"}, "values": {"magnetic_order": "ferromagnetic", "kind_of_order_is_decided_in_this_method": false, "net_moment_μB_per_formula_unit": 0.73, "magnetisation_T": 0.036, "site_moments_μB": {"Mo": 0.67}, "spin_polarisation_at_fermi_level_percent": 9, "with_spin_orbit": {"sizes_of_spin_moments_μB": {"Mo": 0.54}, "net_spin_moment_μB_per_formula_unit": 0.57}, "without_it_on_the_same_k_points": {"sizes_of_spin_moments_μB": {"Mo": 0.51}, "net_spin_moment_μB_per_formula_unit": 0.53}, "list_of_orders": [{"order": "parallel spins", "energy_meV_per_magnetic_atom": 0}, {"order": "spins opposed in none of the Mo–Mo pairs at 3.91 Å and all at 15.62 Å", "energy_meV_per_magnetic_atom": 0.8}, {"order": "no moments", "energy_meV_per_magnetic_atom": 15.4}, {"order": "spins opposed in all of the Mo–Mo pairs at 3.91 Å and all at 15.62 Å (0.2 μB on Mo)", "energy_meV_per_magnetic_atom": 19.6}]}, "ground_state": {"method": "r²SCAN", "program": "dft", "energy_above_hull_meV_per_atom": 20}, "notes_on_the_results": {"notes": ["By their coarse meshes of k-points, the list's energies can be several meV off.", "The magnetic order is undecided, since the lowest states are too close to rank with confidence. One of them has opposed spins and no net moment, and the values are for another.", "This is the lowest state found from eight collinear starts. The list's distances and energies, per Mo, are from rougher runs with fewer k-points, on the structure relaxed from parallel spins. With the full k-points, and relaxed only where that promised a gain, the best other state lies 0.5 meV per Mo higher."]}}